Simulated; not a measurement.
{"material": "amorphous La₀.₇Al₀.₃O₀.₉₁N₀.₃₉ on Ge", "family": "amorphous insulators on silicon, germanium and other cubic channels", "design": {"channel": "Ge", "host": "La", "guest": "Al", "share": 0.3, "nitrogen": 0.3}, "what": "one periodic stack of amorphous La₀.₇Al₀.₃O₀.₉₁N₀.₃₉ and Ge(001), with two interfaces", "formula": "Al16La37Ge88N25O58", "method": "A stack is periodic, with two abrupt interfaces on Ge(001), and has no native oxide, interlayer, hydrogen or fixed charge. The insulator has just enough extra anions to take the electrons of the faces' cut bonds. The insulator was melted and quenched between the faces by the learned potential PET-MAD, with every mass set to 25 u, under restraints that keep the channel whole, its back bonds free of anions, the anions apart and the film unpolarised. Then r²SCAN relaxed it for up to about eight steps at one k-point, with the channel's inner planes held, and lined up the two sides by the potentials at their atoms. The insulator's edges are medians over 6 cells of the glass alone, which PET-MAD quenched and r²SCAN relaxed. They are from PBE0 with 1/ε∞ of exact exchange, in one snapshot of PET-MAD's zero-point and 300 K vibrations. The channel's edges are HSE06's at r²SCAN's lattice, with the valence edge raised as spin–orbit coupling raises r²SCAN's. The code is our DFT code, but for the channel's lattice and spin–orbit shift and the glass's ε∞, which are VASP's.", "check_against_measurements": {"summary": "This method failed its check, against internal photoemission from one group on 12 channels and photoemission from seven groups on silicon. Between channels, a change in the insulator's conduction edge over the channel's valence edge was 0.68 eV off (root mean square), where 0.5 was allowed and predicting no change gives 0.70. A change of insulator was 0.69 eV off for electrons, against 0.64, and 0.87 for holes, against 0.92. Without silica, both were about twice as far off as predicting no change. Against internal photoemission, the conduction edges of insulators other than silica lay 0.5 eV too low on silicon, on average, and 0.5 eV too high on germanium. Barriers for holes were 0.7 eV too high on average, and Al₂O₃'s and HfO₂'s on silicon 0.9 to 2.3 eV too high. Nine of the alloy channels weren't compared, SiGe among them. The channel's gap, which the barrier for electrons subtracts, is unchecked, as are the density, the permittivity and the bonds.", "properties": {}}, "caveats": ["The potential feels no long-range field, and it sets where the ions near the interface end up, and so the interface's dipole. Melting eight pairs again in r²SCAN moved their mean barriers by up to 0.7 eV, and the standard errors leave that out.", "A stack has a gap if r²SCAN gives it over 0.3 eV at its one k-point. The others are averaged in, and the mean is unsound if they are the majority.", "By our own rule, a cell is partly crystallised if its cations' strongest Bragg peak is over half a perfect crystal's. Glassy ones have 0.15 to 0.4 of it, and some lie between.", "The hybrid's gaps of these glasses can miss those of real films by about 2 eV either way. Silica's is 9.9 eV against a measured 8.9 (Afanas'ev and Stesmans, 2000)."], "against_photoemission": "This very pair wasn't compared. In the check's Hf₂La₂O₇ on Ge, the insulator's conduction edge over the channel's valence edge is 0.71 eV above one group's measured value, and the barrier for holes is 0.65 eV below what follows from that group's gap of the insulator. Nitrogen moves the valence edge, and this design may miss by another amount.", "this_stack": {"electron_barrier_ev": null, "hole_barrier_ev": null, "r2scan_gap_at_one_k_point_ev": 0.126}, "mean_of_all_stacks": {"electron_barrier_ev": null, "hole_barrier_ev": null, "percent_with_a_gap": 20.0}, "partly_crystallised": false, "strongest_bragg_peak_of_the_cations": 0.244, "mean_atom_of_the_channel_faces": {"bonds_to_insulator_anions": 1.875, "bonds_to_insulator_cations": 0.062, "bonds_along_the_face": 0.125, "share_with_under_four_bonds": 0.0}, "largest_force_left_ev_angstrom": 0.215, "quench_ps": 13.8, "structure_from_learned_potential": {"lattice_angstrom": [[11.361, 0.0, 0.0], [0.0, 11.361, 0.0], [0.0, 0.0, 33.007]], "sites_fractional": [["Ge", 0.0177, 0.0282, 0.4346], ["Ge", 0.2236, 0.232, 0.4293], ["Ge", 0.977, 0.4867, 0.43], ["Ge", 0.2775, 0.7815, 0.4334], ["Ge", 0.4927, 0.9829, 0.4381], ["Ge", 0.7654, 0.2779, 0.4287], ["Ge", 0.5225, 0.5314, 0.4269], ["Ge", 0.7379, 0.7292, 0.4285], ["Ge", 0.1245, 0.3814, 0.3872], ["Ge", 0.3786, 0.122, 0.3908], ["Ge", 0.1254, 0.8814, 0.3912], ["Ge", 0.3732, 0.6368, 0.3871], ["Ge", 0.6247, 0.3827, 0.3856], ["Ge", 0.8735, 0.1259, 0.3894], ["Ge", 0.6266, 0.8798, 0.39], ["Ge", 0.8738, 0.6234, 0.3851], ["Ge", 0.9992, 0.2505, 0.3451], ["Ge", 0.2515, 0.0019, 0.3457], ["Ge", 0.0044, 0.7539, 0.346], ["Ge", 0.253, 0.5036, 0.3446], ["Ge", 0.4978, 0.249, 0.3457], ["Ge", 0.7509, 0.0012, 0.3457], ["Ge", 0.5041, 0.7562, 0.3446], ["Ge", 0.7505, 0.5008, 0.3423], ["Ge", 0.125, 0.125, 0.3012], ["Ge", 0.375, 0.375, 0.3012], ["Ge", 0.125, 0.625, 0.3012], ["Ge", 0.375, 0.875, 0.3012], ["Ge", 0.625, 0.125, 0.3012], ["Ge", 0.875, 0.375, 0.3012], ["Ge", 0.625, 0.625, 0.3012], ["Ge", 0.875, 0.875, 0.3012], ["Ge", 0.0, 0.0, 0.2581], ["Ge", 0.25, 0.25, 0.2581], ["Ge", 0.0, 0.5, 0.2581], ["Ge", 0.25, 0.75, 0.2581], ["Ge", 0.5, 0.0, 0.2581], ["Ge", 0.75, 0.25, 0.2581], ["Ge", 0.5, 0.5, 0.2581], ["Ge", 0.75, 0.75, 0.2581], ["Ge", 0.125, 0.375, 0.2151], ["Ge", 0.375, 0.125, 0.2151], ["Ge", 0.125, 0.875, 0.2151], ["Ge", 0.375, 0.625, 0.2151], ["Ge", 0.625, 0.375, 0.2151], ["Ge", 0.875, 0.125, 0.2151], ["Ge", 0.625, 0.875, 0.2151], ["Ge", 0.875, 0.625, 0.2151], ["Ge", 0.0, 0.25, 0.1721], ["Ge", 0.25, 0.0, 0.1721], ["Ge", 0.0, 0.75, 0.1721], ["Ge", 0.25, 0.5, 0.1721], ["Ge", 0.5, 0.25, 0.1721], ["Ge", 0.75, 0.0, 0.1721], ["Ge", 0.5, 0.75, 0.1721], ["Ge", 0.75, 0.5, 0.1721], ["Ge", 0.125, 0.125, 0.1291], ["Ge", 0.375, 0.375, 0.1291], ["Ge", 0.125, 0.625, 0.1291], ["Ge", 0.375, 0.875, 0.1291], ["Ge", 0.625, 0.125, 0.1291], ["Ge", 0.875, 0.375, 0.1291], ["Ge", 0.625, 0.625, 0.1291], ["Ge", 0.875, 0.875, 0.1291], ["Ge", 0.0007, 0.0023, 0.0859], ["Ge", 0.2531, 0.2489, 0.0847], ["Ge", 0.0017, 0.5037, 0.0875], ["Ge", 0.2568, 0.7451, 0.0857], ["Ge", 0.5049, 0.9978, 0.0839], ["Ge", 0.7526, 0.2476, 0.087], ["Ge", 0.4965, 0.5065, 0.0839], ["Ge", 0.7458, 0.7523, 0.0827], ["Ge", 0.13, 0.3843, 0.0445], ["Ge", 0.3879, 0.1312, 0.0404], ["Ge", 0.1322, 0.8776, 0.0461], ["Ge", 0.3825, 0.6378, 0.0369], ["Ge", 0.644, 0.3898, 0.0458], ["Ge", 0.8761, 0.1244, 0.0427], ["Ge", 0.62, 0.8737, 0.0352], ["Ge", 0.8839, 0.6302, 0.0428], ["Ge", 0.9785, 0.2826, 0.0051], ["Ge", 0.272, 0.9797, 0.0007], ["Ge", 0.0246, 0.7466, 0.0008], ["Ge", 0.2207, 0.5348, 0.9961], ["Ge", 0.5415, 0.2554, 0.0013], ["Ge", 0.7375, 0.0203, 0.9944], ["Ge", 0.498, 0.7865, 0.9749], ["Ge", 0.8229, 0.4535, 0.0044], ["La", 0.3143, 0.9873, 0.606], ["La", 0.5259, 0.2807, 0.8618], ["Al", 0.9893, 0.4483, 0.6597], ["O", 0.6975, 0.6867, 0.9032], ["La", 0.2942, 0.5143, 0.6722], ["O", 0.9662, 0.9822, 0.4833], ["O", 0.6275, 0.6294, 0.4507], ["O", 0.0853, 0.3733, 0.6236], ["O", 0.3503, 0.61, 0.6084], ["O", 0.5306, 0.8719, 0.9273], ["N", 0.7927, 0.2423, 0.9009], ["O", 0.8123, 0.1429, 0.56], ["O", 0.3666, 0.1302, 0.5509], ["Al", 0.9377, 0.0712, 0.7724], ["Al", 0.7555, 0.5683, 0.6292], ["Al", 0.4571, 0.0128, 0.7115], ["La", 0.099, 0.8337, 0.8264], ["O", 0.1629, 0.7731, 0.7096], ["O", 0.7974, 0.7607, 0.4763], ["O", 0.3097, 0.9822, 0.7216], ["La", 0.6806, 0.6403, 0.8245], ["N", 0.2736, 0.4801, 0.947], ["La", 0.0672, 0.3291, 0.7505], ["N", 0.7882, 0.0023, 0.7759], ["La", 0.1558, 0.392, 0.8565], ["O", 0.0233, 0.4561, 0.8041], ["O", 0.7352, 0.1382, 0.6889], ["N", 0.9058, 0.5344, 0.6217], ["La", 0.2989, 0.0978, 0.7927], ["N", 0.6663, 0.7678, 0.7504], ["O", 0.9546, 0.1469, 0.6354], ["O", 0.6051, 0.2072, 0.6176], ["O", 0.2113, 0.7145, 0.4777], ["O", 0.8901, 0.3647, 0.4475], ["Al", 0.8982, 0.3432, 0.9251], ["La", 0.9972, 0.7742, 0.4968], ["La", 0.8798, 0.9645, 0.5955], ["N", 0.1173, 0.1393, 0.4549], ["O", 0.3995, 0.3434, 0.6325], ["La", 0.6145, 0.5172, 0.9302], ["N", 0.6433, 0.8632, 0.8393], ["La", 0.9239, 0.65, 0.9092], ["La", 0.6394, 0.1719, 0.7593], ["O", 0.8986, 0.3341, 0.6803], ["O", 0.4916, 0.3319, 0.9573], ["N", 0.6377, 0.1449, 0.9823], ["O", 0.3503, 0.865, 0.9728], ["O", 0.214, 0.8248, 0.6238], ["La", 0.6464, 0.588, 0.7246], ["N", 0.4584, 0.6346, 0.6919], ["N", 0.0197, 0.2592, 0.9528], ["O", 0.2547, 0.5786, 0.7462], ["O", 0.9371, 0.2095, 0.7971], ["Al", 0.5899, 0.7934, 0.8862], ["La", 0.5995, 0.8091, 0.5147], ["O", 0.2969, 0.7561, 0.8103], ["N", 0.9347, 0.8815, 0.6618], ["O", 0.968, 0.9636, 0.8688], ["O", 0.4779, 0.8829, 0.5724], ["O", 0.4686, 0.6909, 0.8746], ["O", 0.0779, 0.2206, 0.5624], ["O", 0.5741, 0.1099, 0.8951], ["N", 0.5312, 0.9987, 0.76], ["N", 0.2292, 0.1571, 0.6369], ["La", 0.9296, 0.2094, 0.5111], ["O", 0.7082, 0.0016, 0.6247], ["N", 0.531, 0.044, 0.4868], ["O", 0.8904, 0.66, 0.8414], ["O", 0.2187, 0.4936, 0.5378], ["La", 0.2785, 0.0303, 0.4995], ["La", 0.2497, 0.7206, 0.5615], ["La", 0.3592, 0.4124, 0.7721], ["La", 0.4982, 0.256, 0.4867], ["O", 0.0285, 0.5438, 0.4768], ["O", 0.9629, 0.823, 0.9594], ["La", 0.2932, 0.3122, 0.5698], ["La", 0.113, 0.9678, 0.7013], ["La", 0.0411, 0.7188, 0.6444], ["N", 0.7866, 0.5157, 0.7802], ["O", 0.9666, 0.4308, 0.8868], ["N", 0.7888, 0.0118, 0.9423], ["N", 0.0365, 0.7066, 0.5601], ["Al", 0.6488, 0.9009, 0.7835], ["O", 0.4666, 0.4756, 0.4734], ["O", 0.8447, 0.388, 0.544], ["N", 0.5103, 0.339, 0.5509], ["O", 0.3055, 0.5239, 0.8486], ["O", 0.6856, 0.2083, 0.8237], ["N", 0.0698, 0.5435, 0.6927], ["O", 0.9739, 0.1273, 0.7218], ["Al", 0.1163, 0.6407, 0.7338], ["O", 0.5371, 0.9486, 0.6704], ["O", 0.3261, 0.2277, 0.8935], ["Al", 0.8858, 0.1795, 0.6835], ["La", 0.3838, 0.0181, 0.9037], ["O", 0.7351, 0.9113, 0.5464], ["Al", 0.6127, 0.0948, 0.6562], ["O", 0.4742, 0.1546, 0.6857], ["Al", 0.5371, 0.3477, 0.6074], ["O", 0.2881, 0.2917, 0.4758], ["La", 0.0128, 0.4993, 0.5599], ["N", 0.1174, 0.6418, 0.9748], ["Al", 0.3883, 0.6446, 0.8302], ["La", 0.3741, 0.7541, 0.7433], ["O", 0.4846, 0.5975, 0.7904], ["La", 0.7523, 0.8848, 0.6968], ["O", 0.6067, 0.6587, 0.5586], ["Al", 0.9315, 0.5823, 0.7961], ["O", 0.7093, 0.6838, 0.6598], ["La", 0.9929, 0.0206, 0.9329], ["N", 0.3876, 0.8718, 0.4573], ["N", 0.8115, 0.4732, 0.9501], ["O", 0.2091, 0.9214, 0.546], ["La", 0.2722, 0.2791, 0.9556], ["O", 0.1118, 0.7144, 0.8848], ["O", 0.2189, 0.0525, 0.9563], ["La", 0.6506, 0.4842, 0.5333], ["N", 0.6549, 0.456, 0.6131], ["La", 0.8315, 0.3524, 0.8337], ["La", 0.5118, 0.7162, 0.6262], ["La", 0.6066, 0.064, 0.56], ["Al", 0.089, 0.2154, 0.6178], ["La", 0.2468, 0.5037, 0.4729], ["N", 0.2834, 0.3319, 0.711], ["O", 0.0768, 0.9909, 0.7746], ["La", 0.8058, 0.301, 0.6071], ["La", 0.7745, 0.0283, 0.8527], ["O", 0.6352, 0.4569, 0.8663], ["N", 0.2087, 0.2868, 0.7988], ["O", 0.0245, 0.687, 0.7732], ["O", 0.276, 0.9873, 0.8495], ["La", 0.2721, 0.6672, 0.9164], ["Al", 0.3387, 0.2386, 0.6705], ["O", 0.4622, 0.2421, 0.7953], ["O", 0.7086, 0.2562, 0.4777], ["Al", 0.6943, 0.1448, 0.9292]]}, "structure_after_r2scan": {"lattice_angstrom": [[11.361, 0.0, 0.0], [0.0, 11.361, 0.0], [0.0, 0.0, 33.007]], "sites_fractional": [["Ge", 0.0136, 0.0231, 0.4331], ["Ge", 0.2198, 0.2214, 0.4302], ["Ge", 0.9768, 0.4769, 0.4301], ["Ge", 0.2766, 0.7694, 0.4317], ["Ge", 0.491, 0.9694, 0.438], ["Ge", 0.7659, 0.2729, 0.4269], ["Ge", 0.5217, 0.5258, 0.4269], ["Ge", 0.74, 0.7224, 0.4292], ["Ge", 0.1251, 0.3736, 0.3876], ["Ge", 0.3773, 0.1147, 0.3911], ["Ge", 0.123, 0.8746, 0.3914], ["Ge", 0.3737, 0.6287, 0.3861], ["Ge", 0.6248, 0.3792, 0.3851], ["Ge", 0.8727, 0.122, 0.3883], ["Ge", 0.6284, 0.8733, 0.3905], ["Ge", 0.8748, 0.6169, 0.3859], ["Ge", 0.9974, 0.2484, 0.3446], ["Ge", 0.2484, 0.9984, 0.3456], ["Ge", 0.0022, 0.7501, 0.3456], ["Ge", 0.2501, 0.4987, 0.3442], ["Ge", 0.4952, 0.2457, 0.3455], ["Ge", 0.7489, 0.9979, 0.345], ["Ge", 0.5034, 0.7534, 0.3444], ["Ge", 0.7496, 0.4995, 0.3419], ["Ge", 0.125, 0.125, 0.3012], ["Ge", 0.375, 0.375, 0.3012], ["Ge", 0.125, 0.625, 0.3012], ["Ge", 0.375, 0.875, 0.3012], ["Ge", 0.625, 0.125, 0.3012], ["Ge", 0.875, 0.375, 0.3012], ["Ge", 0.625, 0.625, 0.3012], ["Ge", 0.875, 0.875, 0.3012], ["Ge", 0.0, 0.0, 0.2581], ["Ge", 0.25, 0.25, 0.2581], ["Ge", 0.0, 0.5, 0.2581], ["Ge", 0.25, 0.75, 0.2581], ["Ge", 0.5, 0.0, 0.2581], ["Ge", 0.75, 0.25, 0.2581], ["Ge", 0.5, 0.5, 0.2581], ["Ge", 0.75, 0.75, 0.2581], ["Ge", 0.125, 0.375, 0.2151], ["Ge", 0.375, 0.125, 0.2151], ["Ge", 0.125, 0.875, 0.2151], ["Ge", 0.375, 0.625, 0.2151], ["Ge", 0.625, 0.375, 0.2151], ["Ge", 0.875, 0.125, 0.2151], ["Ge", 0.625, 0.875, 0.2151], ["Ge", 0.875, 0.625, 0.2151], ["Ge", 0.0, 0.25, 0.1721], ["Ge", 0.25, 0.0, 0.1721], ["Ge", 0.0, 0.75, 0.1721], ["Ge", 0.25, 0.5, 0.1721], ["Ge", 0.5, 0.25, 0.1721], ["Ge", 0.75, 0.0, 0.1721], ["Ge", 0.5, 0.75, 0.1721], ["Ge", 0.75, 0.5, 0.1721], ["Ge", 0.125, 0.125, 0.1291], ["Ge", 0.375, 0.375, 0.1291], ["Ge", 0.125, 0.625, 0.1291], ["Ge", 0.375, 0.875, 0.1291], ["Ge", 0.625, 0.125, 0.1291], ["Ge", 0.875, 0.375, 0.1291], ["Ge", 0.625, 0.625, 0.1291], ["Ge", 0.875, 0.875, 0.1291], ["Ge", 0.9983, 0.0017, 0.0872], ["Ge", 0.2497, 0.2522, 0.086], ["Ge", 0.9995, 0.5044, 0.0867], ["Ge", 0.2555, 0.7485, 0.0848], ["Ge", 0.5007, 0.0007, 0.0847], ["Ge", 0.7498, 0.2482, 0.0871], ["Ge", 0.4997, 0.5059, 0.0837], ["Ge", 0.7482, 0.7479, 0.0833], ["Ge", 0.1264, 0.3812, 0.0444], ["Ge", 0.3792, 0.135, 0.0423], ["Ge", 0.1193, 0.8729, 0.0461], ["Ge", 0.3767, 0.6287, 0.0357], ["Ge", 0.6369, 0.3839, 0.0443], ["Ge", 0.8779, 0.1264, 0.0439], ["Ge", 0.6283, 0.8814, 0.0388], ["Ge", 0.8773, 0.623, 0.0404], ["Ge", 0.9735, 0.2826, 0.0042], ["Ge", 0.2537, 0.9907, 0.0058], ["Ge", 0.0212, 0.7369, 0.9994], ["Ge", 0.2205, 0.5253, 0.9968], ["Ge", 0.5313, 0.2455, 0.0016], ["Ge", 0.7389, 0.0244, 0.9979], ["Ge", 0.4799, 0.797, 0.9894], ["Ge", 0.813, 0.4431, 0.0033], ["La", 0.3001, 0.9713, 0.6083], ["La", 0.4997, 0.2493, 0.8594], ["Al", 0.9668, 0.433, 0.6583], ["O", 0.681, 0.659, 0.9024], ["La", 0.2804, 0.5014, 0.6718], ["O", 0.9496, 0.9779, 0.4799], ["O", 0.6267, 0.6237, 0.4506], ["O", 0.0589, 0.353, 0.6226], ["O", 0.3389, 0.6128, 0.6113], ["O", 0.5085, 0.8126, 0.9356], ["N", 0.7868, 0.2079, 0.9004], ["O", 0.7932, 0.1266, 0.5617], ["O", 0.3501, 0.0989, 0.5536], ["Al", 0.9208, 0.049, 0.7726], ["Al", 0.7277, 0.568, 0.615], ["Al", 0.4311, 0.9903, 0.7097], ["La", 0.0751, 0.8045, 0.8262], ["O", 0.1556, 0.7515, 0.7094], ["O", 0.7995, 0.7514, 0.4769], ["O", 0.2895, 0.9729, 0.7284], ["La", 0.6523, 0.6126, 0.8234], ["N", 0.2757, 0.4695, 0.9483], ["La", 0.0523, 0.3126, 0.7458], ["N", 0.7746, 0.9728, 0.7777], ["La", 0.1248, 0.3865, 0.8516], ["O", 0.9944, 0.4377, 0.7992], ["O", 0.7167, 0.1187, 0.6888], ["N", 0.8801, 0.515, 0.62], ["La", 0.2547, 0.0759, 0.7973], ["N", 0.6623, 0.7275, 0.7536], ["O", 0.9385, 0.1263, 0.6362], ["O", 0.5849, 0.1839, 0.6176], ["O", 0.2097, 0.7005, 0.4756], ["O", 0.8903, 0.3546, 0.4471], ["Al", 0.8808, 0.3239, 0.9238], ["La", 0.0017, 0.773, 0.4996], ["La", 0.8583, 0.9482, 0.5985], ["N", 0.1166, 0.1265, 0.4558], ["O", 0.3832, 0.3244, 0.6298], ["La", 0.5922, 0.4876, 0.9286], ["N", 0.6193, 0.839, 0.8408], ["La", 0.8981, 0.6272, 0.9066], ["La", 0.6206, 0.1338, 0.759], ["O", 0.883, 0.3145, 0.6812], ["O", 0.4799, 0.3104, 0.9556], ["N", 0.6316, 0.1379, 0.9831], ["O", 0.3507, 0.8869, 0.9806], ["O", 0.1798, 0.8263, 0.6243], ["La", 0.6383, 0.555, 0.716], ["N", 0.4495, 0.6186, 0.6936], ["N", 0.0085, 0.2527, 0.9514], ["O", 0.2365, 0.5541, 0.7465], ["O", 0.9131, 0.1865, 0.7973], ["Al", 0.5709, 0.7634, 0.8884], ["La", 0.6023, 0.7793, 0.5192], ["O", 0.276, 0.7303, 0.8132], ["N", 0.9169, 0.8634, 0.6646], ["O", 0.9487, 0.9317, 0.8694], ["O", 0.4516, 0.8358, 0.5666], ["O", 0.4531, 0.663, 0.8745], ["O", 0.0662, 0.1977, 0.5624], ["O", 0.557, 0.0829, 0.8973], ["N", 0.5357, 0.9455, 0.7489], ["N", 0.2124, 0.1392, 0.6381], ["La", 0.9135, 0.1855, 0.5118], ["O", 0.6825, 0.9692, 0.6294], ["N", 0.5242, 0.0328, 0.4869], ["O", 0.8643, 0.6348, 0.8381], ["O", 0.2124, 0.4764, 0.5393], ["La", 0.2725, 0.0077, 0.4983], ["La", 0.2402, 0.7083, 0.562], ["La", 0.3463, 0.383, 0.7703], ["La", 0.4944, 0.2426, 0.48], ["O", 0.0268, 0.5313, 0.4773], ["O", 0.9612, 0.8068, 0.9563], ["La", 0.2761, 0.285, 0.5666], ["La", 0.0986, 0.946, 0.6999], ["La", 0.0175, 0.6994, 0.6426], ["N", 0.763, 0.4955, 0.7751], ["O", 0.9369, 0.4109, 0.8835], ["N", 0.7794, 0.9983, 0.9448], ["N", 0.0249, 0.6866, 0.5607], ["Al", 0.6417, 0.8677, 0.7843], ["O", 0.4662, 0.4674, 0.4732], ["O", 0.8301, 0.3685, 0.5425], ["N", 0.5032, 0.3065, 0.5473], ["O", 0.2917, 0.4973, 0.8512], ["O", 0.6641, 0.1832, 0.8236], ["N", 0.0515, 0.5249, 0.6914], ["O", 0.9561, 0.1047, 0.7221], ["Al", 0.1011, 0.621, 0.7325], ["O", 0.4763, 0.9333, 0.6611], ["O", 0.3137, 0.1945, 0.8927], ["Al", 0.8683, 0.159, 0.6838], ["La", 0.3622, 0.9935, 0.9065], ["O", 0.7189, 0.8995, 0.5474], ["Al", 0.5902, 0.0752, 0.6562], ["O", 0.4603, 0.1373, 0.6883], ["Al", 0.5213, 0.3241, 0.6045], ["O", 0.2841, 0.2808, 0.4771], ["La", 0.9982, 0.4829, 0.5589], ["N", 0.1244, 0.6383, 0.9762], ["Al", 0.3682, 0.6178, 0.8311], ["La", 0.3597, 0.7322, 0.7464], ["O", 0.4604, 0.5729, 0.7912], ["La", 0.7402, 0.8625, 0.6976], ["O", 0.6646, 0.6375, 0.5691], ["Al", 0.9063, 0.5657, 0.7919], ["O", 0.6912, 0.6671, 0.656], ["La", 0.9848, 0.0038, 0.9309], ["N", 0.3875, 0.8568, 0.4564], ["N", 0.7928, 0.4502, 0.9487], ["O", 0.176, 0.8949, 0.5376], ["La", 0.2555, 0.2688, 0.9527], ["O", 0.0876, 0.6639, 0.8805], ["O", 0.2007, 0.0463, 0.9585], ["La", 0.6459, 0.4559, 0.5324], ["N", 0.637, 0.4319, 0.6099], ["La", 0.8081, 0.3314, 0.8308], ["La", 0.498, 0.7223, 0.6305], ["La", 0.5877, 0.0554, 0.5581], ["Al", 0.0718, 0.1962, 0.6179], ["La", 0.2422, 0.4922, 0.4746], ["N", 0.2691, 0.3194, 0.7089], ["O", 0.0602, 0.9725, 0.777], ["La", 0.7902, 0.2898, 0.6088], ["La", 0.758, 0.0045, 0.8532], ["O", 0.6171, 0.4227, 0.8653], ["N", 0.1864, 0.2715, 0.7976], ["O", 0.004, 0.668, 0.7705], ["O", 0.241, 0.9569, 0.8567], ["La", 0.2534, 0.6465, 0.9136], ["Al", 0.3244, 0.2228, 0.6696], ["O", 0.4372, 0.1982, 0.7934], ["O", 0.7057, 0.2457, 0.4753], ["Al", 0.6764, 0.1231, 0.9297]]}, "definitions": "The barrier for holes is the channel's valence edge less the insulator's, and that for electrons is the insulator's conduction edge less the channel's. By our own rule, the glass's valence edge passes over one filled level for every 20 anions, which in oxides usually puts it 0.2 to 0.7 eV under the highest, and with nitrogen can put it further. Its conduction edge passes over up to as many empty levels that are spread over fewer than ten atoms.", "notes_on_the_results": {"why_null": "Most of this design's stacks have no gap, so charge can cross their interfaces and pin the line-up. The mean barriers are left null, as are those of each stack with no gap."}, "run_times": ["r²SCAN and HSE06 on the channel's crystal in our DFT code (8 atoms): 44 s on 16 vCPUs (Intel Xeon).", "melt, quench and vibrations of the glass with PET-MAD, 6 runs (99 atoms): 1,739 to 2,345 s each on 4 vCPUs (AMD EPYC).", "r²SCAN relaxation of the glass in our DFT code, 6 runs (99 atoms): 188 to 431 s each on 16 vCPUs (AMD EPYC).", "levels of the glass in our DFT code, once with HSE06 and twice with dielectric-dependent PBE0, 6 runs (99 atoms): 230 to 363 s each on 16 vCPUs (AMD EPYC).", "melt and quench of the insulator on the channel with PET-MAD, 10 runs (224 atoms): 849 to 2,322 s each on 16 vCPUs (AMD EPYC).", "r²SCAN relaxation of the stack in our DFT code, 10 runs (224 atoms): 417 to 1,387 s each on 16 vCPUs (Intel Xeon)."]}